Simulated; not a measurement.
{"formula": "Rb3Cd2Cl2F5", "space_group": "I4/mmm", "property": "orbital make-up of the electronic states", "method": {"name": "r²SCAN, with Löwdin's projections of the states", "program": "our DFT code", "known_error": "In our tests on 61 crystals, our DFT code and VASP agreed within 0.05 eV on a centre and 1 point on a share nine times in ten, but another choice of orbitals often changes a share by 10 to 60% of itself, and typically moves a centre by 0.1 eV, or by 0.3 for an early metal's d and 0.7 for a metal's p."}, "notes": ["Our DFT code projects the states on free atoms' orbitals, made orthogonal by Löwdin's method, and our own script averages over energy, so counts and shares are approximate.", "A shell's centre is the mean energy of the middle 80% of its filled states, over all its element's atoms, and its marks are the means around their 10% and 90% points. Its count includes its share of the bonds, so a formally empty shell has one too.", "What a shell has below the lowest energy that is counted, as in the 2s bands of N, O and F, is left out, so its count can be short.", "In our tests against measurement (in arXiv:1505.05245 and arXiv:2007.11150), r²SCAN put the d states of Zn and Cd 1.6 to 3.2 eV too high.", "Energies are from the valence-band top, and states are counted down to −12 eV, or −17 for Rb 4p and Cd 4d. A shell may have gaps between its marks, so its centre is a mean and needn't be a level. Weight in a distant band can pull a mark far out, and the centre too.", "The shares of the highest filled and the lowest empty state are means over any states that are degenerate with them. Those within 0.3 eV can differ, since a flatter band nearby can outweigh that state.", "These states are calculated without spin–orbit coupling, which would split Rb 4p.", "The remaining notes are on the crystal's structure and ground state.", "The gap of a halide in r²SCAN is typically 25 to 35% too narrow, by our tests."], "caution": "Some of these results are doubtful; see the notes after them.", "values": {"filled_shells": {"Rb 4p": {"electrons_per_atom": 6.0, "centre_eV": -8.03, "lower_mark_eV": -8.2, "upper_mark_eV": -7.9}, "Cd 4d": {"electrons_per_atom": 10.0, "centre_eV": -5.54, "lower_mark_eV": -6.1, "upper_mark_eV": -3.6}, "Cl 3p": {"electrons_per_atom": 5.7, "centre_eV": -0.63, "lower_mark_eV": -2.0, "upper_mark_eV": -0.3}, "F 2p": {"electrons_per_atom": 5.8, "centre_eV": -1.95, "lower_mark_eV": -4.1, "upper_mark_eV": -1.2}}, "shares_within_0.3_eV_of_the_valence_band_top_percent": {"Cl 3p": 66, "F 2p": 23, "Cd 4d": 9, "the rest": 2}, "shares_within_0.3_eV_of_the_conduction_band_bottom_percent": {"Cl 3p": 6, "F 2p": 1, "the rest": 92}, "shares_of_the_highest_filled_state_percent": {"Cl 3p": 45, "F 2p": 38, "Cd 4d": 16, "the rest": 1}, "shares_of_the_lowest_empty_state_percent": {"Cl 3p": 5, "the rest": 94}}, "structure": {"cell": {"a": 4.514, "c": 24.503}, "sites": [["Rb", "2a", 0, 0, 0], ["Rb", "4e", 0, 0, 0.1685], ["Cd", "4e", 0, 0, 0.4106], ["Cl", "4e", 0, 0, 0.306], ["F", "2b", 0, 0, 0.5], ["F", "8g", 0, 0.5, 0.0859]], "relaxed_in": "r²SCAN", "starting_structure": "a calculated one from the Alexandria database"}, "ground_state": {"method": "r²SCAN", "program": "our DFT code", "energy_above_hull_meV_per_atom": 1, "magnetic_order": "none"}, "notes_on_the_results": {"notes": ["The highest energy at which Rb 4p holds most of the states is −7.86 eV, and the next band begins 1.45 eV above that.", "The rest of the states lies in shells that aren't named, such as most elements' outer s, or in no orbital, as between the atoms. At the conduction-band bottom it is so large that the named shells are a poor description. Most metals' empty p shells aren't projected on, so their neighbours' counts and shares take in part of that weight."]}, "run_times": {"this_property": ["Our DFT code, r²SCAN single point with density of states (12 atoms, 6×6×6 k-mesh, 13×13×13 k-mesh for the density of states): 41 s on 16 vCPUs (Intel Xeon)."]}}